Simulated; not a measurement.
{"material": "amorphous SiO₂/largely crystalline HfO₂ with an oxide layer of 75% Ca and 25% Sc", "family": "dipole layers between amorphous silica and largely crystalline hafnia", "design": {"dopant": "Ca", "codopant": "Sc", "share": 25}, "added_cations_1e14_per_cm2": {"Ca": 5.44, "Sc": 1.81}, "method": "Learned potentials made this structure. NEP89 quenched the two films, and PET-MAD relaxed them, and then, with every mass set to 25 u, melted the middle of the stack at 5000 K, held it at 3200 K for 4.5 ps, cooled it to 1400 K in 9 ps and then to 100 K, and relaxed it. r²SCAN at 500 eV (PAW, Γ point, dipole correction) then relaxed it for up to 12 steps, towards 0.12 eV/Å. Atoms tagged 0 stayed where the potentials put them, and those tagged 2 moved as one body. The undoped stacks' and crystalline oxides' values were calculated beforehand in the DFT code, with the same PAW files. A threshold shift is the vacuum step of a blank, which is the same stack with a layer of HfO₂, less this stack's.", "check_against_measurements": "This method missed its check: for six elements, differences between mean shifts were 0.32 V off, where 0.25 was allowed and predicting no change gives 0.44. That supports a large change's direction, and not its size. The other quantities are unchecked. No measured shift was compared for Ca. Measured with Sc alone, in other stacks: −0.05 V for a whole film of its oxide, with fixed charge taken out (Adachi et al., ECS Transactions 11(4), 157, 2007).", "limits": "There is no silicon channel, gate metal or fixed charge, and the layer was put at the interface by hand. The potentials have no explicit long-range electrostatics. PET-MAD's energies favour large dipoles more than r²SCAN's do, so it probably exaggerates differences between layers. The slab's free faces can set its gap. The melt's height is fixed by an assumed volume for each oxide, which the added thickness mostly repeats.", "note": "This is one small glass. Its step scatters from glass to glass by 0.6 to 1.2 V, depending on the layer, so only the mean of many is a prediction. A state's shares are as the DFT code divides it among the atoms, and another division would give other shares.", "zero_of_the_shifts": "The blank only adds HfO₂ to HfO₂, which should shift nothing, yet its vacuum step lies 0.26 ± 0.05 V from that of the stack with no layer, for an unknown cause. So the zero of these shifts is unsure by about that much, and those from the blank were mostly more negative than the measured ones.", "threshold_shift_of_all_cells_V": {"mean": -0.64, "standard_error": 0.078, "cells": 128, "mean_from_the_stack_with_no_layer": -0.376}, "r2SCAN": {"vacuum_step_hafnia_less_silica_eV": -0.823, "slab_gap_eV": 3.824, "highest_filled_state_shares": {"Si": 0.04, "O": 0.94, "Hf": 0.0, "Ca": 0.02, "Sc": 0.0}, "lowest_empty_state_shares": {"Si": 0.02, "O": 0.45, "Hf": 0.35, "Ca": 0.11, "Sc": 0.07}, "threshold_shift_V": -1.269, "largest_force_left_eV_per_angstrom": 0.074, "dopants": {"Ca": {"effective_coordination_number": 3.81, "oxygen_bond_angstrom": 2.297, "share_of_its_oxygens_on_Si": 0.86, "share_of_its_oxygens_on_Hf": 0.36}, "Sc": {"effective_coordination_number": 4.78, "oxygen_bond_angstrom": 2.071, "share_of_its_oxygens_on_Si": 0.73, "share_of_its_oxygens_on_Hf": 0.55}}, "Si_O_Si_bridges": 39, "oxygens_on_one_Si": 18, "O_O_bonds": 0}, "structure_from_the_learned_potentials": {"cell_angstrom": [10.5, 10.5, 29.0], "elements": "Si O Si Si Si O O O O Si O O Si O O O O O Si O O Si O O Si Si O Si O Si O O O O Si O O Si O Si O O O Si Si O Si Si Si O Si O O O Si O O O O O O O O Si O O O O O Si O O O Hf Hf Hf Hf Hf Hf O Hf O Hf O O O O O Hf Hf O O O O Hf O O O Hf O O O O O Hf O O O O Hf Hf Hf Hf O O O O O O O O Hf O Hf O O O Hf O O O O Hf O O O O Hf O Hf O O Hf O O Ca Sc O O Ca O Ca Ca Ca O Ca O Sc O O O", "tags": "11110110001110111110001100100110001001000111100100111100011001000011011112122121111121212221122221111212121121221211221111211221112211222222122211111111111111111", "positions_angstrom": [[7.918, 8.972, 12.128], [5.155, 1.458, 15.929], [5.262, 8.537, 10.934], [2.142, 7.051, 9.692], [8.864, 7.868, 6.554], [1.575, 1.638, 16.106], [1.209, 5.703, 9.94], [5.533, 2.681, 6.891], [7.373, 4.471, 6.251], [2.384, 2.802, 9.106], [3.066, 8.158, 13.67], [9.392, 4.248, 10.423], [4.943, 5.678, 11.881], [10.433, 10.126, 8.782], [4.32, 9.795, 10.508], [8.816, 1.317, 9.956], [8.476, 8.247, 10.768], [3.408, 1.75, 9.921], [7.646, 7.558, 9.53], [9.747, 3.645, 5.602], [7.304, 3.575, 8.695], [9.928, 2.061, 5.982], [6.316, 5.758, 12.807], [1.588, 10.065, 12.448], [4.35, 5.27, 9.011], [6.373, 3.944, 7.401], [2.064, 7.873, 11.07], [0.784, 9.171, 7.77], [3.167, 4.187, 8.892], [5.545, 2.938, 15.306], [0.458, 4.443, 12.318], [6.188, 0.344, 5.872], [8.029, 0.079, 7.718], [1.421, 7.861, 8.455], [0.506, 4.482, 10.751], [2.064, 2.247, 7.643], [4.922, 0.519, 8.225], [7.626, 1.314, 11.078], [10.311, 8.581, 6.633], [8.949, 4.845, 6.384], [3.718, 6.763, 9.09], [8.677, 7.435, 16.007], [8.265, 0.079, 12.033], [8.446, 4.639, 9.194], [4.678, 0.717, 9.806], [1.906, 10.106, 7.086], [2.13, 1.106, 6.51], [0.138, 1.395, 15.36], [5.07, 1.144, 6.725], [5.334, 5.141, 7.742], [2.991, 7.312, 15.075], [4.578, 7.262, 11.553], [6.129, 1.15, 10.48], [7.712, 5.964, 9.734], [7.746, 10.481, 6.112], [3.649, 1.097, 5.926], [9.071, 6.394, 5.878], [5.23, 5.034, 10.359], [3.634, 4.986, 12.404], [9.815, 1.931, 7.611], [0.899, 1.515, 5.511], [6.834, 3.054, 14.387], [9.45, 4.824, 7.941], [9.256, 0.728, 8.55], [8.181, 7.773, 8.039], [7.981, 8.925, 5.672], [4.163, 3.63, 14.814], [7.878, 2.497, 12.062], [8.751, 1.072, 5.395], [1.786, 8.485, 12.592], [6.164, 8.168, 9.622], [1.144, 3.034, 10.133], [1.934, 8.159, 16.028], [7.014, 9.166, 23.176], [5.244, 7.682, 18.303], [8.764, 6.582, 22.077], [5.261, 1.33, 22.075], [3.45, 4.906, 19.497], [5.261, 6.58, 22.078], [6.855, 8.879, 17.808], [6.955, 5.071, 19.504], [8.486, 3.822, 19.199], [8.956, 2.172, 18.094], [3.524, 6.253, 17.956], [1.76, 10.461, 23.546], [5.324, 3.815, 19.409], [0.016, 5.174, 21.598], [1.774, 6.308, 19.882], [0.013, 9.169, 23.177], [1.761, 6.58, 22.082], [0.009, 10.423, 21.593], [1.827, 1.06, 19.955], [1.773, 3.773, 19.754], [3.51, 10.418, 21.591], [0.012, 3.917, 23.179], [7.013, 2.443, 21.787], [1.76, 2.767, 23.602], [10.212, 10.332, 15.121], [8.717, 7.563, 18.019], [5.227, 1.078, 19.875], [6.883, 6.325, 17.949], [8.763, 8.018, 23.604], [8.754, 6.29, 19.887], [5.261, 10.459, 23.548], [6.996, 10.248, 19.42], [0.013, 7.699, 21.787], [0.044, 6.29, 17.954], [7.035, 1.341, 18.019], [8.76, 10.46, 23.552], [3.512, 10.17, 19.525], [8.763, 1.331, 22.076], [3.512, 9.166, 23.175], [10.452, 10.05, 19.51], [1.762, 8.02, 23.605], [3.595, 8.873, 17.883], [6.289, 9.016, 12.12], [7.014, 10.416, 21.591], [3.511, 7.693, 21.79], [4.571, 7.16, 15.664], [5.278, 9.044, 19.8], [0.094, 2.08, 13.881], [5.162, 2.244, 18.038], [0.012, 2.451, 21.784], [1.72, 2.288, 18.261], [10.472, 8.755, 17.852], [7.013, 7.693, 21.788], [8.759, 5.209, 23.548], [1.692, 7.635, 18.131], [8.773, 1.045, 19.919], [1.757, 9.007, 19.651], [5.262, 2.767, 23.601], [3.508, 5.166, 21.595], [10.498, 4.942, 19.407], [3.337, 3.596, 17.753], [7.01, 5.167, 21.593], [3.511, 2.444, 21.788], [5.26, 5.208, 23.551], [3.511, 3.915, 23.178], [8.764, 2.768, 23.604], [1.759, 1.332, 22.073], [5.204, 6.358, 19.952], [5.262, 8.018, 23.602], [7.012, 3.915, 23.176], [1.762, 5.21, 23.558], [2.482, 5.771, 15.174], [2.192, 4.117, 13.69], [10.106, 8.391, 14.93], [9.252, 1.998, 16.078], [3.474, 1.021, 17.982], [8.163, 4.462, 12.774], [0.558, 7.739, 13.338], [3.219, 10.492, 15.989], [0.397, 1.223, 11.873], [8.123, 1.316, 14.186], [0.075, 0.945, 18.12], [6.701, 7.27, 14.653], [8.668, 9.026, 19.58], [3.993, 4.99, 16.302], [8.358, 8.448, 13.559], [5.795, 3.807, 16.726], [0.096, 3.491, 17.95]]}, "structure_after_r2SCAN": {"cell_angstrom": [10.5, 10.5, 29.0], "elements": "Si O Si Si Si O O O O Si O O Si O O O O O Si O O Si O O Si Si O Si O Si O O O O Si O O Si O Si O O O Si Si O Si Si Si O Si O O O Si O O O O O O O O Si O O O O O Si O O O Hf Hf Hf Hf Hf Hf O Hf O Hf O O O O O Hf Hf O O O O Hf O O O Hf O O O O O Hf O O O O Hf Hf Hf Hf O O O O O O O O Hf O Hf O O O Hf O O O O Hf O O O O Hf O Hf O O Hf O O Ca Sc O O Ca O Ca Ca Ca O Ca O Sc O O O", "tags": "11110110001110111110001100100110001001000111100100111100011001000011011112122121111121212221122221111212121121221211221111211221112211222222122211111111111111111", "positions_angstrom": [[7.866, 9.013, 12.083], [4.921, 1.545, 15.813], [5.216, 8.508, 10.901], [2.137, 7.051, 9.684], [8.864, 7.868, 6.554], [1.335, 1.841, 15.915], [1.193, 5.711, 9.899], [5.533, 2.681, 6.891], [7.373, 4.471, 6.251], [2.384, 2.802, 9.106], [2.97, 8.321, 13.617], [9.4, 4.182, 10.396], [4.916, 5.654, 11.859], [10.433, 10.126, 8.782], [4.258, 9.75, 10.46], [8.778, 1.331, 9.937], [8.446, 8.296, 10.733], [3.38, 1.729, 9.907], [7.632, 7.548, 9.522], [9.747, 3.645, 5.602], [7.304, 3.575, 8.695], [9.928, 2.061, 5.982], [6.257, 5.737, 12.82], [1.545, 10.173, 12.307], [4.35, 5.27, 9.011], [6.373, 3.944, 7.401], [2.04, 7.895, 11.046], [0.784, 9.171, 7.77], [3.167, 4.187, 8.892], [5.399, 3.006, 15.214], [0.41, 4.564, 12.292], [6.188, 0.344, 5.872], [8.029, 0.079, 7.718], [1.421, 7.861, 8.455], [0.492, 4.506, 10.731], [2.064, 2.247, 7.643], [4.922, 0.519, 8.225], [7.552, 1.339, 11.028], [10.311, 8.581, 6.633], [8.949, 4.845, 6.384], [3.718, 6.763, 9.09], [8.5, 7.516, 15.891], [8.212, 0.12, 11.985], [8.451, 4.627, 9.198], [4.626, 0.682, 9.792], [1.906, 10.106, 7.086], [2.13, 1.106, 6.51], [-0.1, 1.513, 15.202], [5.07, 1.144, 6.725], [5.334, 5.141, 7.742], [2.849, 7.436, 14.988], [4.55, 7.249, 11.572], [6.066, 1.114, 10.458], [7.752, 5.964, 9.755], [7.746, 10.481, 6.112], [3.649, 1.097, 5.926], [9.071, 6.394, 5.878], [5.258, 5.047, 10.338], [3.578, 4.948, 12.28], [9.815, 1.931, 7.611], [0.899, 1.515, 5.511], [6.71, 3.077, 14.332], [9.45, 4.824, 7.941], [9.256, 0.728, 8.55], [8.181, 7.773, 8.039], [7.981, 8.925, 5.672], [4.053, 3.741, 14.708], [7.728, 2.54, 11.993], [8.751, 1.072, 5.395], [1.706, 8.596, 12.51], [6.131, 8.114, 9.606], [1.151, 3.05, 10.142], [1.677, 8.194, 15.883], [6.725, 9.298, 22.998], [4.968, 7.809, 18.083], [8.475, 6.714, 21.899], [4.973, 1.463, 21.896], [3.17, 5.028, 19.338], [4.973, 6.712, 21.9], [6.618, 8.99, 17.633], [6.662, 5.199, 19.32], [8.204, 3.953, 19.03], [8.678, 2.291, 17.933], [3.242, 6.362, 17.796], [1.472, 10.593, 23.367], [5.038, 3.943, 19.265], [-0.272, 5.306, 21.42], [1.498, 6.436, 19.721], [-0.276, 9.301, 22.999], [1.473, 6.713, 21.903], [-0.28, 10.555, 21.415], [1.536, 1.188, 19.777], [1.49, 3.904, 19.568], [3.222, 10.55, 21.412], [-0.276, 4.049, 23.001], [6.725, 2.576, 21.609], [1.471, 2.899, 23.424], [10.09, 10.424, 14.994], [8.449, 7.688, 17.887], [4.937, 1.208, 19.712], [6.591, 6.429, 17.736], [8.475, 8.15, 23.426], [8.457, 6.423, 19.701], [4.973, 10.591, 23.369], [6.73, 10.356, 19.25], [-0.275, 7.831, 21.608], [-0.213, 6.394, 17.796], [6.764, 1.44, 17.871], [8.472, 10.592, 23.373], [3.226, 10.288, 19.354], [8.475, 1.463, 21.898], [3.224, 9.299, 22.997], [10.195, 10.19, 19.338], [1.474, 8.153, 23.427], [3.291, 8.997, 17.714], [6.239, 9.05, 12.06], [6.726, 10.549, 21.413], [3.223, 7.825, 21.611], [4.408, 7.344, 15.652], [5.004, 9.182, 19.587], [-0.219, 2.167, 13.717], [4.884, 2.341, 17.919], [-0.277, 2.583, 21.606], [1.446, 2.424, 18.084], [10.214, 8.868, 17.695], [6.725, 7.826, 21.61], [8.471, 5.341, 23.37], [1.425, 7.742, 18.009], [8.517, 1.179, 19.742], [1.485, 9.129, 19.509], [4.974, 2.899, 23.423], [3.22, 5.298, 21.417], [10.2, 5.053, 19.233], [3.1, 3.711, 17.588], [6.721, 5.3, 21.415], [3.223, 2.576, 21.609], [4.972, 5.34, 23.373], [3.222, 4.048, 23.0], [8.475, 2.9, 23.426], [1.471, 1.465, 21.895], [4.932, 6.501, 19.761], [4.974, 8.15, 23.423], [6.724, 4.047, 22.998], [1.474, 5.342, 23.38], [2.418, 5.876, 14.995], [2.124, 4.149, 13.605], [10.006, 8.464, 14.878], [9.004, 2.069, 15.923], [3.184, 1.137, 17.811], [8.129, 4.424, 12.859], [0.454, 7.889, 13.241], [2.962, 10.637, 15.813], [0.217, 1.235, 11.771], [7.893, 1.282, 14.095], [-0.185, 1.066, 17.929], [6.592, 7.32, 14.608], [8.407, 9.162, 19.427], [3.856, 5.091, 16.2], [8.269, 8.508, 13.522], [5.634, 3.876, 16.635], [-0.193, 3.608, 17.78]]}, "run_times": ["melt and quench of 2 cells with the learned potential PET-MAD, 64 runs (161 atoms): 2,062 to 7,058 s each on 4 vCPUs (AMD EPYC, Intel Xeon).", "r²SCAN relaxation, 128 runs (161 atoms): 92 to 856 s each on 16 vCPUs (AMD EPYC, Intel Xeon).", "HSE06 single point, 4 runs (161 atoms): 427 to 442 s each on 16 vCPUs (AMD EPYC)."]}